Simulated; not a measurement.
{"formula": "Ba3In9Sn2", "space_group": "Immm", "property": "Bader charges", "method": {"name": "r²SCAN, with Bader's analysis of the density", "program": "our DFT code", "known_error": "In our tests on over 100 crystals, our DFT code's and VASP's mean charges of an element differed by 0.01 e in the median, and by about 0.3 e at most, in perchlorates, where our DFT code's match a calculation with all the electrons."}, "notes": ["Sites are numbered by element in the order of the structure's list, and are given only where an element's atoms differ by 0.05 e or more.", "A Bader charge is not an oxidation state: in a salt it's usually smaller, and in an alloy it also counts how the atoms share the space.", "Our own script averages the atoms' charges, and gives any maximum of the density on a bond between two like atoms of a non-metal or metalloid to those atoms.", "Electrons between the atoms, as in an electride, count as an atom's unless the density has a maximum there.", "The values leave out spin–orbit coupling.", "The remaining notes are on the crystal's structure and ground state.", "r²SCAN puts grey tin, the reference for Sn, about 0.1 eV per atom too far below white tin, the metal (against the real difference in Mehl et al., arXiv:2010.07168). So a metal's formation energy can be about 0.1 eV too high for each Sn atom, as our fit to measured intermetallics also finds, with a wide scatter. That changes its energy above the hull only where elemental Sn is a competing phase."], "values": {"mean_charges_e": {"Ba": 1.21, "In": -0.3, "Sn": -0.46}, "charges_of_unlike_sites_e": {"In1": -0.14, "In2": -0.28, "In3": -0.36}, "mean_basin_volumes_Å3": {"Ba": 29.1, "In": 30.2, "Sn": 33.2}}, "structure": {"cell": {"a": 5.033, "b": 11.379, "c": 14.858}, "sites": [["Ba", "2a", 0, 0, 0], ["Ba", "4i", 0, 0, 0.3182], ["In", "2d", 0.5, 0, 0.5], ["In", "8l", 0, 0.2711, 0.147], ["In", "8l", 0, 0.3724, 0.3354], ["Sn", "4h", 0, 0.2173, 0.5]], "relaxed_in": "r²SCAN", "starting_structure": "a calculated one from the Alexandria database"}, "ground_state": {"method": "r²SCAN", "program": "our DFT code", "energy_above_hull_meV_per_atom": 55, "magnetic_order": "none"}, "run_times": {"this_property": ["Our DFT code, r²SCAN single point with Bader charges (14 atoms, 288 k-points): 18 s on 16 vCPUs (AMD EPYC)."]}}